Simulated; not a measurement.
{"formula": "IrGaGe2", "space_group": "Cmcm", "property": "optical response and colour of a metal", "method": {"name": "r²SCAN", "program": "dft", "known_error": "In our tests on 21 metals, its reflectance near 633 nm missed the measured one by 4 percentage points in the median, but by 19 to 28 in copper, TiN and AuAl₂, and in an earlier test by 38 in VN."}, "notes": ["The spectrum is that of independent particles, without local fields or spin–orbit coupling. The free electrons' damping isn't calculated, but taken as 0.1 eV. The transitions between bands are smeared by 0.1 eV, and their lifetimes, which would smooth peaks and dips, are left out.", "A reflectance is a flat surface's at normal incidence, and the colour is that of its mirror reflection in daylight. They and ε are means over polarisations. The film is free-standing and has that mean ε, and the sunlight is AM1.5G. The sphere is far smaller than the wavelength, and a value for a range is a mean over photon energy.", "The lowest plasmon is taken as the first energy at which ε₁ rises through zero with an ε₂ under 2, or under 5 if that zero is sharp. The strongest peak of energy loss can lie far higher. Over 8 eV ε₁ often grazes zero, so the plasmon can be many eV wide, and another zero could have counted. Its energy hasn't been tested against measurement."], "values": {"unscreened_plasma_energy_of_free_electrons_eV": 3.18, "least_unscreened_plasma_energy_over_polarisations_eV": 1.75, "polarisation_of_plasmon_and_onset": "along a", "lowest_plasmon_eV": 18.89, "interband_onset_eV": null, "reflectance_percent": {"450 nm": 53, "550 nm": 50, "633 nm": 51, "650 nm": 51}, "permittivity_at_633_nm": {"ε1": 14, "ε2": 23}, "interband_ε2": {"0.5 eV": 20, "0.75 eV": 22, "1 eV": 16, "1.25 eV": 18, "1.5 eV": 23, "2 eV": 22, "3 eV": 21, "5 eV": 15}, "colour_CIELAB": {"L*": 76, "a*": 1, "b*": -2, "C*": 2}, "sunlight_absorbed_by_an_opaque_piece_percent": 48, "daylight_through_a_10_nm_film_percent": 18, "width_of_hyperbolic_range_eV": 0.07, "absorption_of_a_small_sphere_in_water_um2_per_um3": {"400 to 700 nm": 8.3, "700 to 1350 nm": 3.4}, "mean_interband_ε2_from_800_to_2500_nm": 20}, "structure": {"cell": {"a": 3.928, "b": 8.562, "c": 7.856}, "sites": [["Ir", "4c", 0, 0.2081, 0.25], ["Ga", "4c", 0, 0.9144, 0.25], ["Ge", "8f", 0, 0.3606, 0.5448]], "relaxed_in": "r²SCAN", "starting_structure": "a calculated one from the Alexandria database"}, "ground_state": {"method": "r²SCAN", "program": "dft", "energy_above_hull_meV_per_atom": 131, "magnetic_order": "none"}, "notes_on_the_results": {"notes": ["The free electrons' plasma energy is 3.18 eV (4.0 along a, 1.8 along b and 3.4 along c). The plasmon is given for light polarised along a, where the crystal conducts best. That polarisation's ε₁ first rises through zero at 0.68 eV, but with an ε₂ of 41 that is too damped to count as a plasmon. The lowest zero that is sharp, or has little loss, is the plasmon at 18.89 eV.", "Up to 8 eV, the mean ε₂ of the transitions between bands has local peaks of 23 at 0.6 eV and 26 at 2.7 eV. For light polarised along a, the ε₂ of the transitions between bands is already over 1 at 0.3 eV, the lowest energy that is looked at, so no onset is given. A clear window, in which it stays under 1 just above the plasmon, is looked for only where the plasmon lies under 5 eV.", "At 633 nm, depending on the polarisation, it reflects 48% along a, 53% along b and 51% along c, a contrast of 5 points.", "The absorption of a small sphere of it in water has no strong, clear peak between 0.5 and 5 eV, but rises to 35 μm² per μm³ by 5 eV. The sphere's plasmon needs ε₁ near −3.5 and a small ε₂.", "From 0.32 eV to 0.39 eV the crystal is hyperbolic: ε₁ is negative for one polarisation and positive for another, and in both larger in size than ε₂. The loss matters least at 0.34 eV, where ε is −73 + 57i along a, 18 + 13i along b and −56 + 46i along c. Its lower end is set by the positive ε₁, and just beyond it ε is 13 + 14i along b. Its upper end is set by the negative ε₁, and just beyond it ε is −35 + 35i along c."]}, "run_times": {"this_property": ["r²SCAN single point with independent-particle optics (8 atoms, 432 k-points, 216-point k-mesh for the optics, 109 bands, k·p interpolation between the k-points): 98 s on 4 vCPUs (AMD EPYC)."]}}